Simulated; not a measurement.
{"formula": "LaAlO3", "space_group": "R-3c", "property": "relaxed structure and ground state", "method": {"name": "B3LYP", "program": "dft", "in_general": "The crystal is relaxed with density functional theory in a plane-wave PAW code, using B3LYP, a hybrid functional that was fitted to molecules, with a fifth of exact exchange, with spin. DFT starts from a learned potential's guess (PET-MAD or PET-OMat) where that lies near the starting structure, and from the starting structure too where the guess goes far. A few collinear magnetic orders are tried wherever a moment survives, and the relaxation keeps the starting symmetry unless such an order lowers it. All this is at 0 K, for perfectly ordered crystals, without zero-point energy, spin–orbit coupling, a Hubbard U or long-range dispersion forces. Here r²SCAN relaxes each crystal first and searches its magnetic orders. B3LYP then relaxes it again on a coarser k-mesh, and its energy is corrected to the usual mesh by the change that r²SCAN shows between the two. In HSE06, where we tested it, that leaves an error of about 2 meV per atom in an insulator, and up to 20 in a metal. Where both functionals give a crystal no moments and a gap of over 0.15 eV, and r²SCAN shows that the coarser mesh displaces its structure, that is corrected in the same way."}, "values": {"volume_Å3_per_atom": 11.16, "density_g_per_cm3": 6.37, "formation_energy_eV_per_atom": -3.606, "band_gap_eV": 5.94, "least_direct_gap_eV": 6.0, "magnetic_order": "none"}, "structure": {"cell": {"a": 5.412, "c": 13.195}, "sites": [["La", "6a", 0, 0, 0.25], ["Al", "6b", 0, 0, 0], ["O", "18e", 0.4632, 0, 0.25]], "relaxed_in": "B3LYP", "starting_structure": "a measured one from the Crystallography Open Database", "before_relaxation": {"space_group": "R-3c", "cell": {"a": 5.36, "c": 13.086}, "sites": [["La", "6a", 0, 0, 0.25], ["Al", "6b", 0, 0, 0], ["O", "18e", 0.4719, 0, 0.25]]}}, "measured": ["Measured at an unlisted temperature: a = 5.360 Å and c = 13.086 Å (Journal of Physics: Condensed Matter 12, 349, 2000; COD 1521190). The relaxed volume is 2.8% larger. In the measured cell, the relaxed fractional coordinates put every atom within 0.05 Å of its measured place."], "notes_on_the_results": {"notes": ["Relaxed LaAlO₃: space group R-3c, 10 atoms in the primitive cell, 11.16 Å³ per atom, 6.37 g/cm³", "Neighbours: La has 12 O (3 at 2.51, 6 at 2.70 and 3 at 2.91 Å) [LaO₁₂ cuboctahedron]. Al has 6 O at 1.92 Å [AlO₆ octahedron]. O has 2 Al at 1.92 Å (168° apart) and 4 La (1 at 2.51, 2 at 2.70 and 1 at 2.91 Å). The shortest La–Al distance is 3.30 Å, La–La 3.82 Å and Al–Al 3.82 Å.", "Formation energy: −3.606 eV per atom, from double hcp La (space group P6_3/mmc), fcc Al (space group Fm-3m) and O₂ molecules.", "Magnetism: no moments.", "r²SCAN had relaxed the crystal to 10.91 Å³ per atom.", "Band gap (B3LYP): 5.94 eV, indirect, from the zone-boundary point k = (0, 0.5, 1) to Γ. The least direct gap is 6.00 eV, at Γ. On this structure r²SCAN's gap is 4.49 eV, and its least direct gap is 4.55 eV. Here k is in the reciprocal axes of the conventional cell."]}, "run_times": {"this_calculation": ["r²SCAN single point, 4 runs (10 atoms): from 3 s (3×3×3 k-mesh) to 11 s (108 k-points, spin-polarised) on 4 vCPUs, summing to 24 s.", "r²SCAN relaxation (10 atoms, 108 k-points, 6 steps): 8 s on 4 vCPUs (Intel Xeon).", "B3LYP relaxation (10 atoms, 3×3×3 k-mesh, 6 steps): 10 s on 16 vCPUs (AMD EPYC).", "r²SCAN single point with band energies, 2 runs (10 atoms, 108 k-points): 3 s (bands at 8 k-points) and 5 s (bands at 66 k-points) on 4 vCPUs (AMD EPYC).", "B3LYP single point with band energies (10 atoms, 4×4×4 k-mesh, bands at 1 k-point): 8 s on 16 vCPUs (AMD EPYC).", "Together these used 7.5 vCPU-minutes."]}}